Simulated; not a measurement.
{"formula": "CaY2Au6", "space_group": "P6/mmm", "property": "optical response and colour of a metal", "method": {"name": "r²SCAN", "program": "dft", "known_error": "In our tests on 21 metals, its reflectance near 633 nm missed the measured one by 4 percentage points in the median, but by 19 to 28 in copper, TiN and AuAl₂, and in an earlier test by 38 in VN."}, "notes": ["The spectrum is that of independent particles, without local fields or spin–orbit coupling. The free electrons' damping isn't calculated, but taken as 0.1 eV. The transitions between bands are smeared by 0.1 eV, and their lifetimes, which would smooth peaks and dips, are left out.", "A reflectance is a flat surface's at normal incidence, and the colour is that of its mirror reflection in daylight. They and ε are means over polarisations. The film is free-standing and has that mean ε, and the sunlight is AM1.5G. The sphere is far smaller than the wavelength, and a value for a range is a mean over photon energy. The dip is the lowest clear local minimum from 390 to 750 nm, and its place is only rough.", "r²SCAN puts the filled d bands of Au too high, so any transitions from them begin too low, in a true metal by some tenths of an eV.", "The lowest plasmon is taken as the first energy at which ε₁ rises through zero with an ε₂ under 2, or under 5 if that zero is sharp. The strongest peak of energy loss can lie far higher. Over 8 eV ε₁ often grazes zero, so the plasmon can be many eV wide, and another zero could have counted. Its energy hasn't been tested against measurement."], "structure": {"cell": {"a": 8.114, "c": 3.461}, "sites": [["Ca", "1a", 0, 0, 0], ["Y", "2c", "1/3", "2/3", 0], ["Au", "6k", 0.3338, 0, 0.5]], "relaxed_in": "r²SCAN", "starting_structure": "a guess, made by putting other elements into a known structure and scaling its cell"}, "values": {"unscreened_plasma_energy_of_free_electrons_eV": 4.86, "least_unscreened_plasma_energy_over_polarisations_eV": 3.78, "polarisation_of_plasmon_and_onset": "across c", "lowest_plasmon_eV": 11.39, "interband_onset_eV": null, "reflectance_percent": {"450 nm": 40, "550 nm": 58, "633 nm": 60, "650 nm": 60}, "permittivity_at_633_nm": {"ε1": -6.8, "ε2": 9.0}, "dip_in_reflectance": {"wavelength_nm": 390, "reflectance_percent": 27}, "interband_ε2": {"0.5 eV": 72, "0.75 eV": 37, "1 eV": 22, "1.25 eV": 17, "1.5 eV": 15, "2 eV": 8.4, "3 eV": 5.9, "5 eV": 5.8}, "plasmonic_quality_−ε1/ε2_at_633_nm": 0.76, "colour_CIELAB": {"L*": 81, "a*": -5, "b*": 16, "C*": 17}, "sunlight_absorbed_by_an_opaque_piece_percent": 36, "daylight_through_a_10_nm_film_percent": 45, "width_of_hyperbolic_range_eV": 0.0, "absorption_of_a_small_sphere_in_water_um2_per_um3": {"400 to 700 nm": 31, "700 to 1350 nm": 7.3}, "mean_interband_ε2_from_800_to_2500_nm": 28}, "ground_state": {"method": "r²SCAN", "program": "dft", "energy_above_hull_meV_per_atom": 79, "magnetic_order": "none"}, "notes_on_the_results": {"notes": ["The free electrons' plasma energy is 4.86 eV (5.3 across c and 3.8 along c). The plasmon is given for light polarised across c, where the crystal conducts best. That polarisation's ε₁ first rises through zero at 2.85 eV, but with an ε₂ of 3.8 that is too damped to count as a plasmon. With such a loss a zero counts only if its width is under a fifth of its energy, and this one's width is 0.81 eV. The lowest zero that is sharp, or has little loss, is the plasmon at 11.39 eV.", "Up to 8 eV, the mean ε₂ of the transitions between bands has local peaks of 10 at 4.0 eV and 7.3 at 5.4 eV. For light polarised across c, the ε₂ of the transitions between bands is already over 1 at 0.3 eV, the lowest energy that is looked at, so no onset is given. A clear window, in which it stays under 1 just above the plasmon, is looked for only where the plasmon lies under 5 eV.", "At 633 nm, by axis, ε is −12 + 9.3i across c and 4.6 + 8.3i along c. Depending on the polarisation, it reflects 74% across c and 33% along c, a contrast of 41 points.", "Between 0.5 and 5 eV, a small sphere of it in water absorbs with its most prominent peak at 2.65 eV, where its cross-section for each volume is 56 μm² per μm³ and ε is −2.8 + 3.7i for the polarisation that absorbs most. The sphere's plasmon needs ε₁ near −3.5 and a small ε₂.", "From 2.85 eV to 4.06 eV, ε₁ is negative for one polarisation and positive for another, and that is the widest of several such stretches. But to count as hyperbolic it has to be larger in size than ε₂ in both, and no such range is 0.05 eV wide. Within that stretch it comes nearest at 2.96 eV, where ε is 0.62 + 4.2i across c and −1.3 + 9.9i along c."]}, "run_times": {"this_property": ["r²SCAN single point with independent-particle optics (9 atoms, 351 k-points, 147 bands, k·p interpolation between the k-points): 99 s on 4 vCPUs (Intel Xeon)."]}}